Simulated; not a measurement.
{"material": "amorphous Si₂₉Sn₂₉In₂₆Zn₁₆ oxide", "nominal_atomic_percent": {"In": 9.59, "O": 63.1, "Si": 10.7, "Sn": 10.7, "Zn": 5.9}, "how_its_cells_were_made": "The learned potential PET-MAD-S 1.6 cooled 6 melts of about 103 atoms (starting temperature 3600 to 4200 K) at 79 to 93 K/ps, with its pressure corrected to DFT's, to 45% of their starting temperature, and then to 300 K in a few ps. VASP, in r²SCAN+rVV10 without spin, then relaxed each glass's atoms and volume at 0 K. Springs kept the hot anions from pairing. So fast a quench leaves more disorder than a real glass has, and the composition may really crystallise or unmix.", "cell": "Number 2 of 6. One cell's values scatter about the glass's.", "atoms_in_the_cell": {"In": 10, "O": 65, "Si": 11, "Sn": 11, "Zn": 6}, "structure": {"method": "A learned potential's quench, last relaxed in r²SCAN+rVV10 by our DFT code.", "cubic_cell_side_angstrom": 10.932, "positions_angstrom": {"In": [[5.16, 2.02, 3.01], [2.99, 5.11, 4.19], [0.89, 8.9, 3.9], [3.36, 6.93, 7.61], [6.33, 3.96, 0.52], [8.74, 5.99, 1.37], [5.02, 10.6, 6.78], [5.64, 1.54, 9.36], [4.55, 8.47, 4.5], [0.43, 3.79, 1.0]], "O": [[9.65, 7.37, 9.03], [6.16, 10.91, 2.7], [2.51, 3.67, 0.13], [1.09, 10.9, 3.28], [7.13, 6.48, 4.55], [9.66, 0.35, 2.1], [10.43, 9.49, 0.02], [4.61, 6.35, 3.96], [8.02, 9.56, 3.5], [9.43, 1.06, 6.68], [10.23, 9.04, 5.24], [3.38, 0.92, 2.57], [7.74, 10.48, 0.23], [9.79, 1.38, 9.35], [9.52, 2.83, 0.76], [4.15, 3.42, 4.47], [5.24, 9.17, 0.36], [6.74, 5.51, 2.12], [5.72, 3.8, 9.28], [7.97, 8.28, 6.49], [1.07, 8.3, 1.92], [4.07, 3.53, 7.46], [5.34, 5.96, 7.65], [2.64, 5.59, 6.17], [2.37, 5.74, 9.11], [6.3, 1.33, 7.35], [9.58, 6.47, 5.8], [1.35, 6.81, 4.19], [4.61, 1.45, 0.19], [9.53, 7.2, 2.92], [8.76, 3.6, 4.99], [2.87, 9.65, 4.31], [5.14, 10.44, 8.9], [8.06, 4.88, 10.64], [6.11, 9.79, 5.17], [3.26, 0.77, 7.37], [1.57, 2.63, 7.46], [6.96, 2.51, 2.05], [7.39, 2.17, 10.34], [7.96, 7.88, 0.71], [10.23, 4.58, 2.81], [0.06, 5.31, 7.69], [7.32, 1.2, 4.69], [0.66, 0.11, 7.85], [4.61, 3.7, 1.77], [4.07, 5.92, 0.73], [9.33, 9.9, 8.32], [10.52, 2.15, 3.71], [6.61, 4.0, 6.58], [1.39, 7.81, 10.29], [1.93, 1.49, 4.94], [4.17, 8.02, 9.25], [6.83, 8.48, 9.17], [1.03, 1.8, 1.51], [0.96, 7.78, 7.1], [0.09, 4.02, 9.79], [2.12, 1.54, 9.66], [0.38, 4.14, 5.22], [4.3, 0.79, 4.9], [4.54, 8.4, 6.59], [8.88, 3.49, 7.74], [2.16, 4.81, 2.32], [2.11, 10.13, 0.36], [10.78, 5.91, 0.6], [5.89, 8.01, 2.84]], "Si": [[5.48, 4.34, 7.76], [1.86, 1.13, 8.14], [9.99, 0.46, 8.07], [6.97, 10.68, 4.13], [5.36, 9.04, 9.7], [3.36, 4.56, 1.19], [6.1, 6.42, 3.27], [0.96, 9.0, 0.43], [10.17, 3.65, 4.14], [0.06, 1.06, 2.64], [2.73, 0.39, 4.01]], "Sn": [[2.73, 1.04, 0.58], [0.67, 6.07, 5.97], [9.07, 3.28, 9.74], [8.74, 8.92, 10.1], [7.83, 2.24, 6.37], [6.78, 9.28, 1.58], [8.65, 7.91, 4.53], [9.92, 8.27, 7.17], [3.35, 2.38, 5.99], [8.26, 1.33, 1.1], [0.35, 6.14, 9.51]], "Zn": [[0.44, 6.45, 2.44], [10.75, 3.45, 7.16], [2.3, 3.76, 9.07], [8.03, 5.2, 5.87], [6.41, 7.6, 7.39], [3.16, 7.09, 10.59]]}}, "density": {"method": "The volume that VASP's r²SCAN+rVV10 gave after the learned potential's quench.", "known_error": "It was 4% from the measured density (root mean square) in 45 oxide glasses and dense films.", "g_per_cm3": 5.33}, "thermal_conductivity": {"method": "Calculated by the harmonic theory of Allen and Feldman, in r²SCAN+rVV10 without spin, by our plane-wave PAW DFT code. That relaxed the cell's atoms again at its volume, to 0.003 eV/Å, and found its force constants by perturbation theory, at 500 eV and Γ. They were interpolated to 4×4×4 wavevectors, with the long-ranged forces of the Born charges. A mode's diffusivity sums its couplings to the others by the heat flux, and we gave that sum's delta function a Gaussian's standard deviation of 1.2 meV, which is four spacings of the lower half of the modes. The modes have Bose–Einstein statistics, and the structure is frozen at every temperature. Anharmonicity, the long free paths of sound waves, any electrons' heat and a film's interfaces are left out.", "known_error": "It usually reads low, and it failed its check on films. For about 55 bulk oxide glasses at room temperature, it gave a median 0.8 of the measured value, and 0.65 to 1.1 for eight in ten. About a quarter of those were measured as diffusivities, which we multiplied by our own heat capacities. For 19 oxide and nitride films the median was 0.8 too, but that range was 0.5 to 1.6, and it predicted the changes between one laboratory's films no better than assuming none. In–Zn and In–Ga–Zn oxides read 0.45 to 0.75, and no oxide of Hf or Zr could be checked. Other temperatures are nearly unchecked, and the cold values can be much lower still, as Si₃N₄'s was at 100 K.", "at_300_k_w_per_m_k": 0.697, "along_x_y_and_z_at_300_k_w_per_m_k": [0.664, 0.673, 0.755], "by_temperature_w_per_m_k": {"100 K": 0.397, "150 K": 0.519, "200 K": 0.601, "250 K": 0.657, "300 K": 0.697, "400 K": 0.748, "500 K": 0.778, "600 K": 0.796}}, "dielectric_response": {"method": "Perturbation theory in r²SCAN+rVV10 by our DFT code, on a shifted 2×2×2 mesh, with the ions' part from the harmonic modes at Γ. One soft mode can dominate that part in a cell.", "known_error": "These weren't themselves checked against measurements. In 356 oxide cells both constants were a median 2% above those of a method in VASP, whose static constant erred by about 25% against measured oxides. That one was 1.6 to 1.8 times too high for five of nine films with much La or Zr, and only 0.4 to 0.6 of the four highest measured constants, those of Nb₂O₅, SrTa₂O₆, LaLuO₃ and a bismuth borate.", "electronic_dielectric_constant": 3.55, "static_dielectric_constant": 11.4, "mean_born_charges_e": {"In": 3.33, "O": -1.95, "Si": 3.34, "Sn": 3.94, "Zn": 2.19}}, "run_times": ["r²SCAN+rVV10 relaxation, perturbation theory with a field and Allen–Feldman sums in our DFT code (103 atoms): 558 s on 16 vCPUs (AMD EPYC)."]}